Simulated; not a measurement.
{"formula": "Hf6NbAl5", "space_group": "Cmmm", "property": "orbital make-up of the electronic states", "method": {"name": "r²SCAN, with Löwdin's projections of the states", "program": "our DFT code", "known_error": "In our tests on 61 crystals, our DFT code and VASP agreed within 0.05 eV on a centre and 1 point on a share nine times in ten, but another choice of orbitals often changes a share by 10 to 60% of itself, and typically moves a centre by 0.1 eV, or by 0.3 for an early metal's d and 0.7 for a metal's p."}, "notes": ["Our DFT code projects the states on free atoms' orbitals, made orthogonal by Löwdin's method, and our own script averages over energy, so counts and shares are approximate.", "A shell's centre is the mean energy of the middle 80% of its filled states, over all its element's atoms, and its marks are the means around their 10% and 90% points. Its count includes its share of the bonds, so a formally empty shell has one too.", "Energies are from the Fermi level, and states are counted down to −17 eV. A shell may have gaps between its marks, so its centre is a mean and needn't be a level. Weight in a distant band can pull a mark far out, and the centre too.", "Densities of states are of both spins, and are converged to about 5%, except beside narrow peaks and in dips. Those at the Fermi level are averaged over about 0.1 eV, so beside a steep edge they take in its tail.", "The rest of the states lies in shells that aren't named, such as most elements' outer s, or in no orbital, as between the atoms. Most metals' empty p shells aren't projected on, so their neighbours' counts and shares take in part of that weight.", "These states are calculated without spin–orbit coupling, which would split Hf 5d."], "values": {"filled_shells": {"Hf 5d": {"electrons_per_atom": 3.1, "centre_eV": -1.96, "lower_mark_eV": -4.9, "upper_mark_eV": -0.3}, "Nb 4d": {"electrons_per_atom": 4.4, "centre_eV": -1.68, "lower_mark_eV": -3.9, "upper_mark_eV": -0.5}, "Al 3p": {"electrons_per_atom": 2.3, "centre_eV": -2.86, "lower_mark_eV": -6.2, "upper_mark_eV": -0.8}}, "states_at_the_fermi_level_per_eV_per_atom": 0.61, "mean_states_per_eV_per_atom_in_ranges_from_the_fermi_level": {"−1.5 to 0 eV": 0.78, "−0.3 to 0 eV": 0.71, "0 to 0.3 eV": 0.71, "0 to 1.5 eV": 0.62}, "shares_at_the_fermi_level_percent": {"Hf 5d": 67, "Al 3p": 17, "Nb 4d": 9, "the rest": 8}, "states_at_the_fermi_level_per_eV_per_atom_of_its_element": {"Hf 5d": 0.82, "Nb 4d": 0.65, "Al 3p": 0.24}}, "structure": {"cell": {"a": 4.294, "b": 13.297, "c": 7.93}, "sites": [["Hf", "4k", 0, 0, 0.2499], ["Hf", "8n", 0, 0.3324, 0.2469], ["Nb", "2b", 0.5, 0, 0], ["Al", "2c", 0.5, 0, 0.5], ["Al", "4i", 0, 0.1611, 0], ["Al", "4j", 0, 0.1692, 0.5]], "relaxed_in": "r²SCAN", "starting_structure": "a calculated one from the Alexandria database"}, "ground_state": {"method": "r²SCAN", "program": "our DFT code", "energy_above_hull_meV_per_atom": 107, "magnetic_order": "none"}, "notes_on_the_results": {"notes": ["Within 1.5 eV of the Fermi level the density of states, per eV and atom and averaged over about 0.1 eV, is highest (0.93) at −1.40 eV. Within 1.5 eV of the Fermi level it is lowest (0.42) at +0.70 eV."]}, "run_times": {"this_property": ["Our DFT code, r²SCAN single point with density of states (12 atoms, 405 k-points, 2,304-point k-mesh for the density of states): 96 s on 16 vCPUs (Intel Xeon)."]}}